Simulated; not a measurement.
{"formula": "CH8N3O3P", "space_group": "P2_1", "property": "relaxed structure and formation energy", "method": {"name": "r²SCAN+rVV10", "program": "dft", "known_error": "On molecular and organic crystals with hydrogen in our tests, none with a Hubbard U, it put 14 formation energies 0.1 eV per atom below their measured enthalpies, and made volumes 5% too small, on average."}, "notes": ["The hull is built from a list of measured and predicted phases of these elements, in the same method. Most of those were relaxed by a learned potential and then loosely by DFT, which in a few left the potential's cell as it was.", "The formation energy leaves out zero-point energy, which matters with so much hydrogen, and in our tests those of compounds rich in N–H bonds lay 0.06 to 0.19 eV per atom below their measured enthalpies.", "The cohesive energy is relative to free atoms, and not to free molecules.", "An organic compound can lie far above the hull and still keep, since its bonds change only over high barriers.", "The groups are judged by their atoms' distances, and leave out bonds to metals.", "A label such as H1 counts that element's sites, in the structure's order.", "Our list of phases has no other structure of this formula, so none was compared.", "In a crystal of molecules, the gap in r²SCAN+rVV10 was typically 35 to 45% narrower than by G₀W₀ in our tests."], "structure": {"cell": {"a": 4.262, "b": 7.373, "c": 9.167, "beta": 99.09}, "sites": [["C", "2a", 0.1871, 0, 0.3226], ["H", "2a", 0.0472, 0.6389, 0.8554], ["H", "2a", 0.0815, 0.7031, 0.6096], ["H", "2a", 0.1229, 0.0586, 0.5299], ["H", "2a", 0.1858, 0.9571, 0.102], ["H", "2a", 0.2211, 0.4533, 0.1419], ["H", "2a", 0.4538, 0.846, 0.4769], ["H", "2a", 0.4465, 0.2123, 0.9382], ["H", "2a", 0.49, 0.7924, 0.294], ["P", "2a", 0.4462, 0.9435, 0.8298], ["O", "2a", 0.3345, 0.8889, 0.6726], ["O", "2a", 0.3378, 0.8233, 0.947], ["O", "2a", 0.3319, 0.1459, 0.8478], ["N", "2a", 0.0773, 0.1016, 0.4233], ["N", "2a", 0.1081, 0.0371, 0.1794], ["N", "2a", 0.3777, 0.8602, 0.367]], "relaxed_in": "r²SCAN+rVV10", "before_relaxation": {"source": "a measured one from the Crystallography Open Database", "space_group": "P2_1", "cell": {"a": 4.527, "b": 7.471, "c": 9.186, "beta": 100.63}, "sites": [["C", "2a", 0.1811, 0, 0.3214], ["H", "2a", 0.0236, 0.6224, 0.8509], ["H", "2a", 0.0511, 0.682, 0.6078], ["H", "2a", 0.1252, 0.0724, 0.5133], ["H", "2a", 0.1709, 0.9739, 0.1135], ["H", "2a", 0.2599, 0.4285, 0.1492], ["H", "2a", 0.4218, 0.846, 0.46], ["H", "2a", 0.4424, 0.1918, 0.9173], ["H", "2a", 0.4426, 0.8052, 0.3035], ["P", "2a", 0.4441, 0.9376, 0.8296], ["O", "2a", 0.3256, 0.8808, 0.6746], ["O", "2a", 0.3421, 0.8278, 0.9488], ["O", "2a", 0.3555, 0.1399, 0.8424], ["N", "2a", 0.0724, 0.096, 0.4205], ["N", "2a", 0.0999, 0.0364, 0.1777], ["N", "2a", 0.3705, 0.8684, 0.367]]}}, "values": {"formation_energy_eV_per_atom": -0.826, "energy_above_hull_meV_per_atom": 74, "cohesive_energy_eV_per_atom": 4.13, "band_gap_eV": 6.19, "gap_is_direct": false, "least_direct_gap_eV": 6.33, "density_g_per_cm3": 1.65, "volume_Å3_per_atom": 8.89, "magnetic_order": "none", "covalent_groups_of_non_metals_per_formula_unit": {"CH6N3": 1, "H2PO3": 1}, "dimensions_of_bonding": 0, "is_polar": true, "nearest_neighbours_Å": {"H–N": 1.01, "H–O": 1.02, "C–N": 1.33, "H–P": 1.4, "P–O": 1.5}, "neighbours": {"C": "3 N (2 at 1.33 and 1 at 1.34 Å)", "H1, H2, H3, H4, H6 and H8": "1 N at 1.01 to 1.02 Å, facing 1 O at 1.78 to 1.97 Å (N–H···O 143 to 176°)", "H5": "1 P at 1.40 Å", "H7": "1 O at 1.02 Å, facing 1 O at 1.52 Å (O–H···O 169°)", "P": "1 H at 1.40 Å and 3 O (1 at 1.50, 1 at 1.52 and 1 at 1.59 Å)", "O1 and O2": "1 P at 1.50 to 1.52 Å", "O3": "1 H at 1.02 Å and 1 P at 1.59 Å", "N1, N2 and N3": "2 H at 1.01 to 1.02 Å (118 to 122° apart) and 1 C at 1.33 to 1.34 Å"}, "lowest_mixture_of_other_formulas": [{"formula": "(NH4)4P2O7", "space_group": "C2/c", "share_of_atoms": 0.604, "formation_energy_eV_per_atom": -1.087, "structure_is_from": "the Materials Project"}, {"formula": "NH4PO2N2H4", "space_group": "P2_1/c", "share_of_atoms": 0.292, "formation_energy_eV_per_atom": -0.828, "structure_is_from": "the Materials Project"}, {"formula": "C", "share_of_atoms": 0.062}, {"formula": "N2", "space_group": "P4_2/mnm", "share_of_atoms": 0.042, "formation_energy_eV_per_atom": -0.047, "structure_is_from": "the Materials Project"}], "energy_above_that_mixture_meV_per_atom": 74}, "measured": ["Measured at an unlisted temperature: a = 4.527 Å, b = 7.471 Å, c = 9.186 Å and β = 100.63° (Harrison, Acta Crystallographica E, 2003; COD 2202033). The relaxed volume is 6.8% smaller. In the measured cell, the relaxed fractional coordinates put every atom but H within 0.13 Å of its measured place, and every H within 0.27 Å. A measured place of H is often rough, above all where it was found with X-rays, which hardly see H and put it too near the atom that it is bonded to.", "Measured: volume 9.54 Å³/atom (293 K, diffraction)."], "notes_on_the_results": {"notes": ["DFT reaches this structure both by itself and after a learned potential has taken the relaxation's first steps. No distortion of lower symmetry was looked for, except any that an order of spins or orbitals brings, so the crystal may be unstable against one.", "Its volume ends 7% smaller than in the measured structure from which it began. The calculation leaves out thermal and zero-point expansion.", "The strongest bonds, judged by their lengths, form separate CH₆N₃ and H₂PO₃ groups, and the shortest contact between those is H–O at 1.52 Å. That joins two of one kind. Between atoms other than H it is O–O at 2.53 Å.", "The formation energy is relative to graphite, H₂ molecules, black P (measured enthalpies start from red P or else from white P, which lies higher), O₂ molecules and N₂ molecules.", "The relaxed crystal is itself among the listed phases, and the Materials Project or the COD lists a sample in its space group.", "No moments survive from a start with parallel spins.", "The band gap is indirect, from the zone-boundary point k = (0.5, 0, −0.5) to the zone-boundary point k = (0, 0, 0.5). The least direct gap lies at a point near k = (0.39, 0, 0.18). Here k is in the reciprocal axes of the conventional cell."]}, "run_times": {"relaxation_and_ground_state": ["The learned potential PET-MAD, first guess at the structure, which DFT may not use (32 atoms): 22 s on 4 vCPUs (AMD EPYC).", "r²SCAN+rVV10 single point, 2 runs (32 atoms, spin-polarised): 18 s (36 k-points) and 19 s (45 k-points) on 16 vCPUs (AMD EPYC).", "r²SCAN+rVV10 relaxation, 5 runs (32 atoms): from 19 s (45 k-points, 2 steps) to 92 s (36 k-points, 18 steps) on 16 vCPUs, summing to 3.6 min.", "r²SCAN+rVV10 single point with band energies, 3 runs (32 atoms, 45 k-points): from 10 s (bands at 15 k-points) to 26 s (bands at 86 k-points) on 16 vCPUs (Intel Xeon), summing to 54 s.", "Together these used 84 vCPU-minutes."]}}